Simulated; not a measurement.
{"formula": "Ca3Sc2Si3O12", "space_group": "Ia-3d", "property": "pair of antisites", "of": {"defect": "Ca and Sc on each other's sites", "charge": 0}, "method": {"name": "r²SCAN supercell, relaxed in a fixed cell", "program": "dft", "known_error": "It wasn't checked against measurement; in our tests larger cells changed it by up to 0.52 eV, and may change it by more where the two atoms aren't neighbours or leave their sites."}, "notes": ["Two nearby atoms of unlike elements, from among Ca, Sc and Si, were exchanged in a supercell of 80 atoms that repeats every 10.6 Å, and all atoms were relaxed in the fixed cell.", "Only the neutral defect was calculated, though in a crystal with a gap a charged one may cost less.", "The remaining notes are on the crystal's structure and ground state.", "The gap in r²SCAN is typically 20 to 30% too narrow, by our tests."], "values": {"energy_to_exchange_two_nearby_atoms_eV": 1.88}, "structure": {"cell": {"a": 12.242}, "sites": [["Ca", "24c", 0.125, 0, 0.25], ["Sc", "16a", 0, 0, 0], ["Si", "24d", 0.375, 0, 0.25], ["O", "96h", 0.0402, 0.0504, 0.6586]], "relaxed_in": "r²SCAN", "starting_structure": "a measured one from the Crystallography Open Database"}, "ground_state": {"method": "r²SCAN", "program": "dft", "energy_above_hull_meV_per_atom": 0, "magnetic_order": "none"}, "notes_on_the_results": {"notes": ["The cheapest pair is Ca–Sc (3.42 Å), whose exchange takes 1.88 eV.", "The mean distance to the atoms that were nearest to each site goes from 2.46 to 2.34 Å with Sc on Ca's site (8 O, which end at 2.17 to 2.65 Å) and from 2.10 to 2.24 Å with Ca on Sc's site (6 O).", "The crystal's gap in r²SCAN is 4.77 eV, and the swap leaves 2.0 empty states in it, about 4.3 eV above the valence band.", "A learned potential (PET-OMat) gave DFT its first guess, and found no other low minimum by pushing the atoms around this pair, leaving aside any in which it goes back. Further pairs were relaxed only with that potential, which puts Sc–Si (3.42 Å) and Ca–Si (3.06 Å) higher, though it can misrank them."]}, "run_times": {"this_property": ["The learned potential PET-OMat, relaxations of a supercell with an antisite pair (80 atoms, 3 defect positions): 56 s on 16 vCPUs (AMD EPYC).", "r²SCAN relaxation in a fixed cell, 2 runs (80 atoms, 2×2×2 k-mesh): 12 s (4 steps) and 45 s (5 steps) on 16 vCPUs.", "r²SCAN single point, 3 runs (80 atoms): from 37 s (2×2×2 k-mesh, spin-polarised) to 57 s (3×3×3 k-mesh) on 16 vCPUs (Intel Xeon), summing to 2.5 min.", "r²SCAN single point (80 atoms, 2×2×2 k-mesh): 14 s on 4 vCPUs (AMD EPYC).", "r²SCAN single point (80 atoms, 3×3×3 k-mesh): 56 s on 4 vCPUs (Intel Xeon Platinum 8175M).", "Together these used 74 vCPU-minutes.", "Its runs, timed or not, include those on the perfect crystal."]}}